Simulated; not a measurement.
{"formula": "BaY2PtO5", "space_group": "P4/mbm", "property": "elastic stiffness", "method": {"name": "r²SCAN, from the stresses under strains of about 1% with the atoms relaxed, at 0 K", "program": "dft", "known_error": "In our tests of r²SCAN on semiconductors and insulators without moments, the bulk modulus was typically 6% from the measured one (167 crystals), and the shear modulus 4%, mostly too high (57)."}, "notes": ["The constants are the independent ones, in Voigt's notation, with x along a and y in the plane of a and b.", "The first three moduli are a polycrystal's, as Hill's means of Reuss's and Voigt's bounds, and they give the sound speeds and the Debye temperature. The hydrostatic bulk modulus is a single crystal's, in the limit of zero pressure. The minimum conductivity is Cahill's estimate of what vibrations alone would carry in the same solid fully disordered, at high temperature, and isn't the crystal's.", "An elastically stable crystal can still have unstable vibrations.", "The values leave out spin–orbit coupling.", "The remaining notes are on the crystal's structure and ground state.", "In our tests on compounds of Rh, Ir, Pd, Pt or Au with oxygen or a halogen, the gap in r²SCAN was typically 30 to 50% narrower than HSE06's, which may itself be too wide.", "With spin–orbit coupling a gap in r²SCAN is usually too narrow, so it needn't be nearer the real one than the gap without."], "values": {"bulk_modulus_GPa": 150, "shear_modulus_GPa": 66.9, "young_modulus_GPa": 175, "poisson_ratio": 0.31, "elastically_stable": true, "elastic_constants_GPa": {"C11": 220, "C12": 122, "C13": 91.4, "C33": 301, "C44": 59.5, "C66": 80.6}, "density_g_per_cm3": 7.78, "hydrostatic_bulk_modulus_GPa": 149, "bulk_modulus_bounds_GPa": [149, 150], "shear_modulus_bounds_GPa": [64.9, 68.9], "universal_anisotropy_index": 0.32, "bulk_over_shear_modulus": 2.24, "young_moduli_along_x_y_z_GPa": [145, 145, 252], "linear_compressibilities_along_x_y_z_per_TPa": [2.43, 2.43, 1.85], "longitudinal_sound_speed_km_per_s": 5.54, "transverse_sound_speed_km_per_s": 2.93, "mean_sound_speed_km_per_s": 3.28, "debye_temperature_K": 405, "minimum_lattice_thermal_conductivity_W_per_m_K": 1.1}, "structure": {"cell": {"a": 6.542, "c": 5.887}, "sites": [["Ba", "2a", 0, 0, 0], ["Y", "4h", 0.1743, 0.6743, 0.5], ["Pt", "2d", 0, 0.5, 0], ["O", "2b", 0, 0, 0.5], ["O", "8k", 0.3606, 0.8606, 0.2616]], "relaxed_in": "r²SCAN", "starting_structure": "a calculated one from the Alexandria database"}, "ground_state": {"method": "r²SCAN", "program": "dft", "energy_above_hull_meV_per_atom": 8, "magnetic_order": "none"}, "run_times": {"this_property": ["r²SCAN relaxation in a fixed cell for the elastic constants, 5 runs (18 atoms, 5×5×5 k-mesh): from 9 s (1 step) to 24 s (4 steps) on 16 vCPUs (AMD EPYC), summing to 85 s."]}}